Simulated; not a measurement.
{"formula": "Pd5Pt4Ge4", "space_group": "I4/m", "property": "plasma frequency and Fermi velocity", "method": {"name": "r²SCAN", "program": "The DFT code and BoltzTraP2 26.3.1", "known_error": "In our tests on 28 metals, its plasma frequencies missed the measured ones by 13% in the median and were mostly too high, most of all in the magnets Fe and FeSn, at 1.7 and 2.6 times the measured."}, "notes": ["BoltzTraP2 interpolated the bands from 1076 irreducible k-points. The sums over the Fermi surface are at 300 K, without spin–orbit coupling. The plasma frequency is Drude's, unscreened. All electrons are taken to have one mean free path λ, which isn't calculated. Correlations that make electrons heavier are left out."], "values": {"plasma_frequency_eV": 3.86, "rms_fermi_velocity_1e5_m_per_s": 5.92, "resistivity_times_mean_free_path_1e-16_ohm_m2": 21.2, "lowest_plasma_frequency_eV": 3.21, "highest_plasma_frequency_eV": 4.91, "resistivity_times_mean_free_path_along_best_axis_1e-16_ohm_m2": 14.0, "resistivity_times_mean_free_path_along_worst_axis_1e-16_ohm_m2": 28.4}, "structure": {"cell": {"a": 10.044, "c": 3.941}, "sites": [["Pd", "2a", 0, 0, 0], ["Pd", "8h", 0.311, 0.3809, 0], ["Pt", "8h", 0.1103, 0.5984, 0], ["Ge", "8h", 0.0798, 0.2398, 0]], "relaxed_in": "r²SCAN", "starting_structure": "a calculated one from the Alexandria database"}, "ground_state": {"method": "r²SCAN", "program": "dft", "energy_above_hull_meV_per_atom": 51, "magnetic_order": "none"}, "notes_on_the_results": {"notes": ["The plasma frequency is 3.21 eV in the ab plane and 4.91 along c, with a root mean square of 3.86. On their own k-mesh, these sums have 0.25 states per eV and atom at the Fermi level.", "The resistivity times λ is 28.4 × 10⁻¹⁶ Ω m² in the ab plane and 14.0 along c, with a harmonic mean of 21.2."]}, "run_times": {"this_property": ["r²SCAN single point with band energies, 8 runs (13 atoms, 320 k-points): from 19 s (bands at 56 k-points) to 36 s (bands at 320 k-points) on 16 vCPUs (Intel Xeon), summing to 4.0 min.", "BoltzTraP2, band interpolation and Boltzmann transport, 4 runs (13 atoms, 6 bands): from 5 s (56 irreducible k-points) to 7 s (1,076 irreducible k-points) on 4 vCPUs (Intel Xeon), summing to 23 s.", "Together these used 66 vCPU-minutes."]}}